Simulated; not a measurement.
{"formula": "RhPd2In4", "space_group": "I4/mmm", "property": "relaxed structure and formation energy", "method": {"name": "r²SCAN", "program": "dft", "known_error": "On alloys and other crystals with few anions or none in our tests, it missed measured formation enthalpies by 0.05 eV per atom and volumes by 1.5% on average. Its competing phases and elements may have used any of our builds. Put on one zero, their energies agreed within 0.13 meV per atom in nine of ten, but about one magnetic run in fifty ended in another state."}, "notes": ["A learned potential took the relaxation's first steps, and DFT finished it. No distortion of lower symmetry was looked for, except any that an order of spins or orbitals brings, so the crystal may be unstable against one.", "The hull is built from a list of measured and predicted phases of these elements, in the same method. Most of those were relaxed by a learned potential and then loosely by DFT, which in a few left the potential's cell as it was.", "In our tests the cohesive energies of 22 transition metals missed by 0.4 eV per atom on average, and a compound carries its elements' errors in proportion.", "The states at the Fermi level are averaged over about 0.1 eV.", "The formation energy is relative to fcc Rh, fcc Pd (ferromagnetic in r²SCAN, unlike the real metal; the moments lower that metal by about 10 meV per Pd atom) and tetragonal In.", "Our list of phases has no other structure of this formula, so none was compared."], "values": {"formation_energy_eV_per_atom": -0.475, "energy_above_hull_meV_per_atom": 69, "cohesive_energy_eV_per_atom": 3.79, "band_gap_eV": 0.0, "states_at_fermi_level_per_eV_per_atom": 0.51, "unenhanced_sommerfeld_coefficient_mJ_per_K2_per_mol_of_atoms": 1.21, "density_g_per_cm3": 9.64, "volume_Å3_per_atom": 19.08, "magnetic_order": "none", "dimensions_of_bonding": 3, "is_polar": false, "nearest_neighbours_Å": {"Pd–In": 2.79, "Rh–In": 2.79}, "neighbours": {"Rh": "8 In at 2.79 Å and 4 Pd at 3.19 Å [distorted cuboctahedron]", "Pd": "8 In at 2.79 Å and 2 Rh at 3.19 Å", "In": "2 Rh at 2.79 Å, 4 Pd at 2.79 Å and 6 In (4 at 3.19 and 2 at 3.28 Å)"}, "shortest_distances_of_other_pairs_Å": {"Pd–Pd": 3.28}, "lowest_mixture_of_other_formulas": [{"formula": "Pd2In3", "space_group": "P-3m1", "share_of_atoms": 0.714, "formation_energy_eV_per_atom": -0.556, "structure_is_from": "the Materials Project"}, {"formula": "RhIn", "space_group": "Pm-3m", "share_of_atoms": 0.286, "formation_energy_eV_per_atom": -0.515, "structure_is_from": "the Materials Project"}], "energy_above_that_mixture_meV_per_atom": 69}, "structure": {"cell": {"a": 6.383, "c": 6.554}, "sites": [["Rh", "2a", 0, 0, 0], ["Pd", "4c", 0, 0.5, 0], ["In", "8f", 0.25, 0.25, 0.25]], "relaxed_in": "r²SCAN", "before_relaxation": {"source": "a calculated one from the Alexandria database", "space_group": "I4/mmm", "cell": {"a": 6.471, "c": 6.553}, "sites": [["Rh", "2a", 0, 0, 0], ["Pd", "4c", 0, 0.5, 0], ["In", "8f", 0.25, 0.25, 0.25]]}}, "notes_on_the_results": {"notes": ["No lower state came from starting with parallel or opposed spins."]}, "run_times": {"relaxation_and_ground_state": ["The learned potential PET-MAD, first guess at the structure, which DFT may not use (7 atoms): 14 s on 4 vCPUs (AMD EPYC).", "r²SCAN single point, 7 runs: from 7 s (7 atoms, 256 k-points, light settings) to 22 s (14 atoms, 128 k-points, spin-polarised, light settings) on 4 vCPUs (AMD EPYC), summing to 85 s.", "r²SCAN single point, 2 runs (14 atoms, 128 k-points, spin-polarised, light settings): 11 to 12 s each on 16 vCPUs (AMD EPYC).", "r²SCAN relaxation (7 atoms, 256 k-points, 5 steps): 15 s on 4 vCPUs (AMD EPYC).", "r²SCAN relaxation (7 atoms, 9×9×9 k-mesh, 6 steps): 11 s on 16 vCPUs (AMD EPYC).", "r²SCAN single point with band energies (7 atoms, 7×7×7 k-mesh, bands at 150 k-points): 17 s on 4 vCPUs (AMD EPYC).", "Together these used 18 vCPU-minutes."]}}